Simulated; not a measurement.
{"formula": "Sc3Al", "space_group": "P6_3/mmc", "property": "magnetic moments under pressure", "method": {"name": "r²SCAN, from cells of slightly less and more volume with the shape and atoms relaxed, at 0 K", "program": "dft", "known_error": "In our tests of r²SCAN on three strongly magnetic metals, the net moment's fall with pressure was within 12% of the measured one in two of them, but three times too small in YFe₂, and in 29 crystals whose d ln m/d ln V was 1 or more, another meta-GGA found no magnetic order in half, and typically differed by a factor of two in the rest."}, "notes": ["The remaining notes are on the crystal's structure and ground state.", "r²SCAN can give a metal moments that are too large, or that the real one lacks, and can choose the wrong order."], "caution": "The crystal's structure or ground state is in some doubt; see the notes after the results.", "structure": {"cell": {"a": 6.301, "c": 5.075}, "sites": [["Sc", "6h", 0.8287, 0.6574, 0.25], ["Al", "2c", "1/3", "2/3", 0.25]], "relaxed_in": "r²SCAN", "starting_structure": "a calculated one from the Materials Project"}, "values": {"log_moment_slope_with_log_volume": 1.08, "hydrostatic_bulk_modulus_GPa": 68.7}, "ground_state": {"method": "r²SCAN", "program": "dft", "energy_above_hull_meV_per_atom": 0, "magnetic_order": "ferromagnetic"}, "notes_on_the_results": {"notes": ["With 2% less and more volume (steps of 0.02 in ln V), and the shape and atoms relaxed, in the same magnetic order, the pressure changes by +1.42 and −1.33 GPa, which is a bulk modulus of 68.7 GPa. Each 1% of volume changes a by 0.34% and c by 0.32%.", "The integral of the spin density's size, which is 0.45 μB per atom, changes by −2.19% when squeezed and by +2.13% when stretched, so d ln m/d ln V is 1.08. The net moment changes by −0.030 and +0.029 μB per formula unit.", "The remaining notes are on the crystal's structure and ground state.", "Learned potentials relaxed some other structures of this formula and put them higher, and DFT didn't calculate them, so one may still be lower."]}, "run_times": {"this_property": ["r²SCAN relaxation in a fixed cell, 5 runs (8 atoms, 640 k-points, spin-polarised): from 8 s (1 step) to 18 s (3 steps) on 16 vCPUs (AMD EPYC), summing to 70 s."]}}